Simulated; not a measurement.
{"formula": "C9H8N2S", "space_group": "P4_3", "property": "spin–orbit splittings at the band edges", "method": {"name": "r²SCAN with spin–orbit coupling", "program": "dft", "known_error": "In our tests on 11 semiconductors with no atom heavier than tellurium, r²SCAN's split-off energies were typically 5% under the measured ones (in Carrier and Wei, arXiv:cond-mat/0403409), while its gaps are usually too narrow, and its spin splittings have had only one test against measurement (Sakano et al., arXiv:1205.3005)."}, "notes": ["The bands, and so the gap, were made self-consistent with spin–orbit coupling, with no atom moved.", "Coordinates of k are in the reciprocal axes of the conventional cell.", "The remaining notes are on the crystal's structure and ground state.", "In a crystal of molecules, the gap in r²SCAN+rVV10 was typically 35 to 45% narrower than by G₀W₀ in our tests."], "values": {"r²SCAN_gap_without_the_coupling_eV": 2.85, "r²SCAN_gap_with_the_coupling_eV": 2.85, "valence_top_at": "near k = (0.5, 0.5, 0.33)", "conduction_bottom_at": "near k = (0.5, 0, 0.46)", "valence_spin_splitting_meV": 1, "conduction_spin_splitting_meV": 0}, "structure": {"cell": {"a": 11.83, "c": 5.66}, "sites": [["C", "4a", -0.0031, 0.3384, 0.0079], ["C", "4a", 0.0026, 0.2108, 0.5964], ["C", "4a", 0.0764, 0.8143, 0.2707], ["C", "4a", 0.079, 0.7496, 0.4764], ["C", "4a", 0.077, 0.3645, 0.8336], ["C", "4a", 0.0782, 0.2995, 0.6266], ["C", "4a", 0.1566, 0.4578, 0.8677], ["C", "4a", 0.1682, 0.5182, 0.0718], ["C", "4a", 0.2927, 0.5751, 0.75], ["H", "4a", 0.0074, 0.612, 0.6687], ["H", "4a", 0.0048, 0.1612, 0.4352], ["H", "4a", 0.1357, 0.8829, 0.2459], ["H", "4a", 0.1404, 0.7678, 0.6136], ["H", "4a", 0.1246, 0.5095, 0.2381], ["H", "4a", 0.139, 0.3191, 0.4892], ["H", "4a", 0.307, 0.414, 0.4332], ["H", "4a", 0.3746, 0.6082, 0.4405], ["N", "4a", 0.2276, 0.4907, 0.6853], ["N", "4a", 0.3697, 0.6267, 0.614], ["S", "4a", 0.2696, 0.6214, 0.0402]], "relaxed_in": "r²SCAN+rVV10", "starting_structure": "a measured one from the Crystallography Open Database"}, "ground_state": {"method": "r²SCAN+rVV10", "program": "dft", "energy_above_hull_meV_per_atom": 196, "magnetic_order": "none"}, "notes_on_the_results": {"notes": ["Without the coupling, neither edge is a threefold level that lies clear of the other bands, so no split-off energy is given.", "Spins at the valence edge: the band's two branches lie within 1 meV of each other. The edge lies 0.185 Å⁻¹ from A, where time reversal makes them meet, and 68 meV higher than the band there. That is more than the splitting, so the edge has been moved by something else, and no linear coefficient describes it.", "Spins at the conduction edge: the band's two branches lie within 1 meV of each other. The edge lies 0.046 Å⁻¹ from R, where time reversal makes them meet, and 2.8 meV lower than the band there. That is more than the splitting, so the edge has been moved by something else, and no linear coefficient describes it.", "The remaining notes are on the crystal's structure and ground state.", "Its volume ends 6% smaller than in the measured structure from which it began. The calculation leaves out thermal and zero-point expansion."]}, "run_times": {"this_property": ["r²SCAN single point, 2 runs (80 atoms): 11 s (12 k-points) and 38 s (72 k-points) on 16 vCPUs (Intel Xeon).", "r²SCAN single point with band energies, 3 runs (80 atoms, 12 k-points): from 19 s (bands at 26 k-points) to 93 s (bands at 38 k-points) on 16 vCPUs, summing to 2.5 min.", "r²SCAN+SOC single point with band energies (80 atoms, 12 k-points, with a search for the band edges over many further k-points): 5.5 min on 16 vCPUs (Intel Xeon).", "Together these used 2.4 vCPU-hours."]}}